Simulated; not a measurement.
{"formula": "Ba2CeNbO6", "space_group": "C2/m", "property": "relaxed structure and formation energy", "method": {"name": "r²SCAN+U (U = 1 eV on Ce)", "program": "dft", "known_error": "On oxides and halides of Ce and uranium in our tests, it missed measured formation enthalpies by 0.04 eV per atom on average."}, "notes": ["A learned potential took the relaxation's first steps, and DFT finished it. No distortion of lower symmetry was looked for, except any that an order of spins or orbitals brings, so the crystal may be unstable against one.", "The hull is built from a list of measured and predicted phases of these elements, in the same method. Most of those were relaxed by a learned potential and then loosely by DFT, which in a few left the potential's cell as it was.", "The energies of the metals with a U, and of O₂, F₂ and Cl₂, each have a shift that is fitted to measured formation enthalpies.", "A label such as O1 counts that element's sites, in the structure's order.", "The formation energy is relative to bcc Ba, Ce's fitted energy, bcc Nb and O₂'s fitted energy.", "The electrons with a U may settle in several states, and this is the lowest that a search found in this cell. The moment on Ce is the spin alone, without the orbital moment, which opposes the spin and is usually larger.", "In our tests on UO₂, CeO₂ and CeF₃, the gap in r²SCAN+U was about 1 to 3 eV too narrow (against the measured gaps in Chen and Kaltsoyannis, J. Phys. Chem. C 126, 11426, 2022; Lukens et al., Chemical Science, 2023; and Itoh et al., Journal of Luminescence, 2009).", "r²SCAN+U can choose the wrong magnetic order, or give one to a crystal that really has none."], "caution": "Some of these results are doubtful; see the notes after them.", "structure": {"cell": {"a": 10.5, "b": 6.072, "c": 6.138, "beta": 125.25}, "sites": [["Ba", "4i", 0.2484, 0, 0.7428], ["Ce", "2a", 0, 0, 0], ["Nb", "2d", 0, 0.5, 0.5], ["O", "4i", 0.2718, 0, 0.2048], ["O", "8j", 0.0365, 0.268, 0.3096]], "relaxed_in": "r²SCAN+U (U = 1 eV on Ce)", "before_relaxation": {"source": "a calculated one from the Materials Project", "space_group": "C2/m", "cell": {"a": 10.57, "b": 6.106, "c": 6.164, "beta": 125.38}, "sites": [["Ba", "4i", 0.2488, 0, 0.7452], ["Ce", "2a", 0, 0, 0], ["Nb", "2d", 0, 0.5, 0.5], ["O", "4i", 0.2652, 0, 0.2123], ["O", "8j", 0.0281, 0.2631, 0.2942]]}}, "values": {"formation_energy_eV_per_atom": -3.405, "energy_above_hull_meV_per_atom": 0, "band_gap_eV": 0.52, "gap_is_direct": true, "least_direct_gap_eV": 0.52, "density_g_per_cm3": 6.27, "volume_Å3_per_atom": 15.98, "magnetic_order": "ferromagnetic", "kind_of_order_is_decided_in_this_method": false, "net_moment_μB_per_formula_unit": 1.0, "dimensions_of_bonding": 3, "is_polar": false, "nearest_neighbours_Å": {"Nb–O": 2.0, "Ce–O": 2.36, "Ba–O": 2.7}, "neighbours": {"Ba": "11 O at 2.70 to 3.33 Å [1 more O at 3.45 Å]", "Ce": "6 O at 2.36 Å [CeO₆ octahedron]", "Nb": "6 O at 2.00 Å [NbO₆ octahedron]", "O1": "1 Nb at 2.00 Å, 1 Ce at 2.36 Å and 3 Ba (1 at 2.70 and 2 at 3.07 Å)", "O2": "1 Nb at 2.00 Å, 1 Ce at 2.36 Å and 4 Ba (2 at 2.80 to 2.83 and 2 at 3.25 to 3.33 Å)"}, "shortest_distances_of_other_pairs_Å": {"Ba–Nb": 3.71, "Ba–Ce": 3.72}, "lowest_mixture_of_other_formulas": [{"formula": "Ba4Nb2O9", "space_group": "P6_3/m", "share_of_atoms": 0.75, "formation_energy_eV_per_atom": -3.234, "structure_is_from": "the Materials Project"}, {"formula": "Ce2O3", "space_group": "Ia-3", "share_of_atoms": 0.25, "formation_energy_eV_per_atom": -3.795, "structure_is_from": "the Materials Project"}], "energy_above_that_mixture_meV_per_atom": -31}, "notes_on_the_results": {"notes": ["Another state ties with parallel spins, which are shown by convention.", "The lowest orders that were compared lie within 1 meV per magnetic atom of each other, so in this method the crystal would order only below about 10 K, if at all, unless other pairs of spins couple more strongly.", "Another structure of this formula, one built by analogy with a form of Ba₂PrNbO₆, in space group P2_1/c, is level with the crystal, and has nearly the same volume.", "The relaxed crystal is itself among the listed phases, one from the Materials Project, and the Materials Project or the COD lists a sample in its space group.", "The magnetic order is undecided, since the lowest states are too close to rank with confidence.", "Occupations of the f shells' natural orbitals, out of 1 for each spin, with U = 1 eV on Ce: Ce, majority 0.99, 0.04 × 3, 0.01 × 3 and minority 0.03 × 3, 0.01 × 3, 0.00.", "The band gap is direct, at the zone-boundary point k = (1, 0, 0). Both edges of the gap belong to the majority spin. The valence bands are as high at Γ, to within 0.01 eV. Here k is in the reciprocal axes of the conventional cell."]}, "run_times": {"relaxation_and_ground_state": ["r²SCAN+U single point, 7 runs (10 atoms): from 8 s (3×3×3 k-mesh, spin-polarised, light settings) to 37 s (128 k-points, spin-polarised, light settings) on 4 vCPUs (AMD EPYC), summing to 2.8 min.", "r²SCAN+U single point, 7 runs (spin-polarised): from 18 s (20 atoms, 64 k-points, light settings) to 62 s (20 atoms, 108 k-points) on 16 vCPUs, summing to 3.9 min.", "r²SCAN+U search for the lowest filling of the orbitals, 2 runs (10 atoms, 16 k-points, spin-polarised, light settings): 12 to 13 s each on 4 vCPUs (AMD EPYC).", "r²SCAN+U relaxation (10 atoms, 6×6×6 k-mesh, spin-polarised, 6 steps): 1.8 min on 16 vCPUs (AMD EPYC).", "r²SCAN+U single point with band energies, 2 runs (10 atoms, 6×6×6 k-mesh, spin-polarised): 11 s (bands at 53 k-points) and 25 s (bands at 240 k-points) on 16 vCPUs (AMD EPYC).", "Together these used 1.9 vCPU-hours."]}}